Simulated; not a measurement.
{"formula": "LuTeAt", "space_group": "Pmmn", "property": "refractive index and optical absorption", "method": {"name": "r²SCAN with spin–orbit coupling, by independent particles, with the shift that would give HSE06's gap without the coupling, and without excitons, local fields or phonons", "program": "dft", "known_error": "In our tests it missed 15 measured gaps of compounds of Tl, Pb or Bi by 0.4 eV on average, mostly too low, and eight refractive indices were 4% too high."}, "notes": ["Each transition is smeared by 0.1 eV, which limits how well an onset is placed.", "Local fields would lower the index and the absorption most for light polarised perpendicular to its layers. In our tests on four layered semiconductors, that index less the one within the layers was 0.2 to 0.6 too high, so a large birefringence may be half the real one, and a small one many times too small or of the wrong sign.", "The remaining notes are on the crystal's structure and ground state.", "Nearly all the compounds of At from which the hull is built are copies of like elements' compounds, so a missing competing phase is likelier than usual.", "Spin–orbit coupling, left out unless a result names it, is strong in At. In our r²SCAN tests it raised four astatides' formation energies by 0.2 eV per At atom, lowered KAtF₄'s by as much, and narrowed the astatides' gaps by up to 0.9 eV.", "The gap in r²SCAN+rVV10 is typically 20 to 30% too narrow, by our tests.", "With spin–orbit coupling a gap in r²SCAN+rVV10 is usually too narrow, so it needn't be nearer the real one than the gap without."], "caution": "Some of these results are doubtful; see the notes after them.", "structure": {"origin_choice": 2, "cell": {"a": 4.268, "b": 5.993, "c": 8.808}, "sites": [["Lu", "2a", 0.25, 0.25, 0.1267], ["Te", "2b", 0.25, 0.75, 0.1146], ["At", "2b", 0.25, 0.75, 0.6229]], "relaxed_in": "r²SCAN+rVV10", "starting_structure": "a guess, made by putting other elements into a structure that a learned potential had relaxed, and scaling its cell"}, "values": {"refractive_index_at_long_wavelengths": 2.63, "electronic_permittivity": 6.91, "refractive_index_at_589_nm": 3.03, "refractive_index_at_589_nm_by_polarisation": {"along a": 3.12, "along b": 3.19, "along c": 2.77}, "birefringence_at_long_wavelengths": 0.182, "birefringence_at_589_nm": 0.413, "abbe_number": null, "onset_of_direct_absorption_at_1_per_μm_eV": 2.3, "onset_above_band_gap_eV": 0.88, "onset_of_direct_absorption_at_10_per_μm_eV": 2.63, "direct_absorption_at_589_nm_per_μm": 0.19, "efficiency_of_an_ideal_solar_cell_0.5_μm_thick_by_direct_absorption_percent": 11.0}, "ground_state": {"method": "r²SCAN+rVV10", "program": "dft", "energy_above_hull_meV_per_atom": 2, "magnetic_order": "none"}, "notes_on_the_results": {"notes": ["Every transition is moved up by 0.35 eV, which without the coupling would make the least direct gap 1.97 eV, as in HSE06. The coupling narrows r²SCAN's least direct gap by 0.53 eV, to 1.08 eV, which the shift makes 1.44 eV. It narrows r²SCAN's band gap by 0.54 eV, and the same change turns the 1.95 eV in HSE06 into 1.42 eV.", "Direct absorption that is under 1 per μm, but can still matter in a thick piece, begins at the least direct gap of 1.44 eV. The absorption at 589 nm is rough: near that height above the edge, a sum on this k-mesh without the coupling is up to 170% off the converged absorption. The absorption that is given below without the coupling is the converged one.", "Some polarisation reaches 1 per μm at 2.25 eV, and at 2.50 eV all of them do, a spread of 0.25 eV. By axis, it is first reached at 2.25 eV along a, 2.28 eV along b and 2.50 eV along c.", "Up to 8 eV, the mean ε₂, smoothed by 0.1 eV, has peaks of 8.5 at 3.0 eV and 7.2 at 6.5 eV.", "Light of 589 nm lies above the direct gap, so the index there is the real part of a complex one, which we haven't tested and which can change fast with the wavelength. The mean index rises by 0.6131 from 656 to 486 nm, for an Abbe number of 3.3, which doesn't count, since the crystal absorbs at or near those wavelengths.", "Sunlight (AM1.5G) offers 32.1 mA/cm² above the band gap of 1.42 eV, of which a film 500 nm thick on a mirror, with no reflection at its front, absorbs 10.9. With only the radiative loss of a perfect absorber with that gap, a film's efficiency would be 11.0%.", "Without the coupling, by the same functional and shift, absorption would reach 1 per μm at 2.81 eV, which is 0.86 eV above its band gap of 1.95 eV; the spread between polarisations would be 0.30 eV; at 589 nm the absorption would be 0.01 per μm and the index 2.84; a film's efficiency would be 5.5%."]}, "run_times": {"this_property": ["r²SCAN single point, 2 runs (6 atoms): 13 s (54 k-points) and 26 s (180 k-points) on 4 vCPUs (Intel Xeon).", "r²SCAN single point with band energies, 2 runs (6 atoms, 54 k-points): 17 s (bands at 21 k-points) and 29 s (bands at 70 k-points) on 4 vCPUs (Intel Xeon).", "HSE06 single point with band energies (6 atoms, 54 k-points, bands at 3 k-points): 56 s on 16 vCPUs (Intel Xeon).", "r²SCAN+SOC single point with band energies (6 atoms, 54 k-points, with a search for the band edges over many further k-points): 4.3 min on 16 vCPUs (Intel Xeon).", "r²SCAN+SOC single point with independent-particle optics (6 atoms, 108 k-points, 2,916-point k-mesh for the optics, 98 empty bands): 26 min on 32 vCPUs (Intel Xeon).", "r²SCAN single point with independent-particle optics (6 atoms, 108 k-points, 2,916-point k-mesh for the optics, 49 empty bands): 3.1 min on 16 vCPUs (Intel Xeon).", "r²SCAN single point with independent-particle optics (6 atoms, 80 k-points, 49 empty bands, k·p interpolation between the k-points): 6.5 min on 4 vCPUs (Intel Xeon).", "Together these used 17 vCPU-hours."]}}